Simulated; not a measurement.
{"material": "amorphous SiO₂/largely crystalline HfO₂ with an oxide layer of 50% B and 50% Dy", "family": "dipole layers between amorphous silica and largely crystalline hafnia", "design": {"dopant": "B", "codopant": "Dy", "share": 50}, "added_cations_1e14_per_cm2": {"B": 3.63, "Dy": 3.63}, "method": "Learned potentials made this structure. NEP89 quenched the two films, and PET-MAD relaxed them, and then, with every mass set to 25 u, melted the middle of the stack at 5000 K, held it at 3200 K for 4.5 ps, cooled it to 1400 K in 9 ps and then to 100 K, and relaxed it. r²SCAN in our DFT code at 500 eV (PAW, Γ point, dipole correction) then relaxed it for up to 12 steps, towards 0.12 eV/Å. Atoms tagged 0 stayed where the potentials put them, and those tagged 2 moved as one body. The undoped stacks' and crystalline oxides' values were calculated beforehand in our DFT code, with the same PAW files. A threshold shift is the vacuum step of a blank, which is the same stack with a layer of HfO₂, less this stack's. The learned potential is poor for open 4f shells, so it melted Y in place of Dy, and only the DFT relaxation tells the two apart. There Dy is trivalent, with its 4f electrons held in the core, so their levels are left out of the gap.", "check_against_measurements": "This method missed its check: for six elements, differences between mean shifts were 0.32 V off, where 0.25 was allowed and predicting no change gives 0.44. That supports a large change's direction, and not its size. The other quantities are unchecked. No measured shift was compared for B. Measured with Dy alone, in other stacks: about −0.25 V from a 1 nm cap, of which an unknown share reached the interface (Van Elshocht et al., Journal of Vacuum Science and Technology B 27, 209, 2009).", "limits": "There is no silicon channel, gate metal or fixed charge, and the layer was put at the interface by hand. The potentials have no explicit long-range electrostatics. PET-MAD's energies favour large dipoles more than r²SCAN's do, so it probably exaggerates differences between layers. The slab's free faces can set its gap. The melt's height is fixed by an assumed volume for each oxide, which the added thickness mostly repeats.", "note": "This is one small glass. Its step scatters from glass to glass by 0.6 to 1.2 V, depending on the layer, so only the mean of many is a prediction. A state's shares are as our DFT code divides it among the atoms, and another division would give other shares.", "caution": "Some of these results are doubtful; see the notes after them.", "zero_of_the_shifts": "The blank only adds HfO₂ to HfO₂, which should shift nothing, yet its vacuum step lies 0.26 ± 0.05 V from that of the stack with no layer, for an unknown cause. So the zero of these shifts is unsure by about that much, and those from the blank were mostly more negative than the measured ones.", "threshold_shift_of_all_cells_V": {"mean": -0.361, "standard_error": 0.077, "cells": 128, "mean_from_the_stack_with_no_layer": -0.097}, "r2SCAN": {"vacuum_step_hafnia_less_silica_eV": -0.754, "slab_gap_eV": 4.362, "highest_filled_state_shares": {"O": 0.95, "Si": 0.04, "Hf": 0.0, "B": 0.0, "Dy": 0.01}, "lowest_empty_state_shares": {"O": 0.43, "Si": 0.0, "Hf": 0.56, "B": 0.0, "Dy": 0.01}, "threshold_shift_V": -0.746, "largest_force_left_eV_per_angstrom": 0.104, "dopants": {"B": {"effective_coordination_number": 3.13, "oxygen_bond_angstrom": 1.385, "share_of_its_oxygens_on_Si": 0.27, "share_of_its_oxygens_on_Hf": 0.55}, "Dy": {"effective_coordination_number": 5.38, "oxygen_bond_angstrom": 2.303, "share_of_its_oxygens_on_Si": 0.45, "share_of_its_oxygens_on_Hf": 0.55}}, "Si_O_Si_bridges": 42, "oxygens_on_one_Si": 12, "O_O_bonds": 0}, "structure_from_the_learned_potentials": {"cell_angstrom": [10.5, 10.5, 29.0], "elements": "O Si O O O O Si O O O Si O O O Si O O Si O Si O Si O O O Si O Si Si O Si Si O O O O Si O O O O O Si O O O O O Si Si Si Si O O O O O O O O Si O O Si Si Si O O Si O Si O O Hf O Hf Hf Hf Hf O Hf O Hf Hf O O Hf O Hf O Hf O Hf O O Hf O O O Hf O Hf O O O O O O O O O O Hf O O O O O O O O O O O Hf Hf Hf O Hf O O Hf O O O O Hf O Hf O Hf O O O O O O B O B B Dy O Dy B Dy O O O O O Dy O O", "tags": "01010000100110100100010101110100001000111101111011010101101111101001001111221122122112121211222211111221222112212122211112221221111212111222212111111111111111111111", "positions_angstrom": [[2.121, 7.28, 5.272], [6.261, 9.031, 9.978], [10.264, 1.556, 8.007], [6.759, 1.836, 11.85], [2.691, 8.242, 7.761], [8.355, 8.876, 6.826], [4.831, 10.38, 6.156], [0.05, 10.174, 6.046], [6.288, 3.941, 13.158], [6.27, 8.581, 8.394], [0.687, 0.964, 6.783], [2.08, 6.303, 12.263], [1.447, 2.46, 9.864], [10.127, 7.461, 5.643], [0.885, 6.908, 11.309], [0.096, 8.623, 8.059], [5.405, 4.219, 6.422], [4.914, 4.921, 10.092], [1.073, 3.748, 7.612], [0.381, 2.865, 8.766], [3.674, 9.359, 5.577], [9.86, 4.307, 11.071], [3.021, 3.514, 5.749], [6.833, 7.875, 11.063], [0.8, 4.905, 5.288], [6.949, 3.483, 11.779], [6.31, 7.233, 13.707], [1.295, 9.901, 14.897], [0.868, 6.426, 5.856], [6.24, 4.085, 10.486], [1.425, 3.586, 6.036], [3.498, 0.993, 8.378], [4.831, 1.484, 5.681], [4.603, 10.494, 7.748], [7.4, 10.255, 10.244], [6.742, 6.724, 6.664], [9.913, 8.779, 6.596], [4.023, 2.496, 7.98], [3.498, 1.134, 10.022], [2.658, 2.287, 12.19], [8.549, 8.312, 13.13], [8.495, 3.921, 11.808], [6.857, 8.356, 6.908], [3.654, 3.884, 10.242], [10.176, 5.88, 10.959], [9.756, 3.678, 9.582], [4.534, 6.092, 11.126], [1.055, 6.288, 7.474], [2.858, 2.543, 10.59], [3.755, 6.641, 12.434], [1.317, 7.613, 8.364], [6.998, 8.212, 12.659], [0.813, 2.128, 5.633], [0.903, 5.317, 16.35], [2.126, 0.716, 7.526], [2.246, 10.204, 13.677], [0.39, 1.907, 13.742], [6.137, 9.443, 5.912], [10.138, 10.157, 14.584], [1.548, 7.379, 9.928], [7.491, 0.371, 11.729], [8.995, 0.56, 12.314], [0.582, 3.776, 11.966], [5.452, 5.758, 7.035], [9.543, 0.982, 13.796], [3.242, 7.932, 6.244], [4.287, 6.706, 6.428], [4.855, 9.536, 10.485], [4.372, 2.923, 6.437], [5.309, 5.519, 8.642], [1.418, 2.976, 13.076], [6.565, 9.869, 12.722], [1.256, 8.421, 15.556], [5.744, 5.923, 15.175], [2.546, 3.442, 21.707], [4.297, 4.856, 22.193], [6.131, 3.319, 19.636], [9.509, 3.168, 19.496], [4.296, 10.104, 22.206], [6.051, 5.968, 21.913], [7.779, 5.877, 18.251], [9.545, 3.439, 21.711], [0.796, 4.854, 22.193], [4.036, 5.819, 18.369], [4.136, 4.654, 20.097], [2.546, 0.716, 21.91], [9.312, 8.713, 19.542], [4.295, 8.73, 23.678], [0.648, 0.585, 18.343], [7.792, 3.481, 23.666], [2.765, 8.732, 19.576], [0.154, 8.096, 12.105], [9.547, 2.188, 23.295], [2.546, 8.69, 21.723], [4.293, 3.484, 23.664], [0.797, 10.102, 22.206], [10.262, 2.264, 17.638], [2.181, 6.947, 18.784], [0.771, 9.574, 19.995], [0.671, 5.693, 18.286], [1.5, 0.536, 16.13], [7.798, 4.854, 22.196], [0.796, 6.288, 23.724], [7.829, 9.933, 20.127], [4.297, 1.045, 23.723], [6.044, 3.444, 21.709], [6.044, 8.692, 21.723], [0.676, 4.621, 20.014], [5.954, 4.921, 18.29], [0.797, 1.044, 23.725], [0.799, 3.483, 23.664], [7.536, 7.526, 19.368], [2.547, 7.435, 23.302], [4.302, 9.917, 20.132], [7.802, 6.288, 23.727], [9.546, 0.711, 21.915], [6.048, 0.717, 21.913], [7.833, 4.695, 20.104], [1.915, 3.87, 14.299], [4.579, 7.58, 19.184], [0.839, 1.917, 19.881], [9.548, 5.966, 21.909], [9.545, 8.688, 21.722], [4.296, 6.29, 23.722], [6.057, 9.001, 19.55], [7.795, 10.102, 22.208], [6.047, 2.192, 23.294], [4.004, 5.873, 13.842], [2.733, 2.977, 19.613], [7.747, 2.25, 19.292], [9.667, 9.793, 17.899], [2.547, 2.193, 23.292], [2.502, 4.314, 18.058], [2.545, 5.969, 21.908], [4.234, 6.27, 16.42], [2.522, 1.746, 17.74], [6.521, 2.524, 14.588], [7.797, 1.043, 23.728], [9.548, 7.435, 23.302], [0.797, 8.73, 23.678], [6.048, 7.437, 23.304], [9.752, 7.177, 18.157], [7.792, 8.728, 23.68], [7.398, 6.585, 16.373], [2.423, 9.923, 18.001], [10.15, 6.935, 14.151], [7.652, 9.637, 15.852], [2.759, 0.473, 17.034], [3.844, 8.201, 12.66], [4.849, 0.822, 15.569], [9.788, 7.734, 13.126], [1.86, 6.359, 14.753], [6.156, 4.026, 15.702], [9.235, 8.244, 15.965], [6.766, 10.232, 16.624], [4.014, 10.25, 12.379], [3.909, 0.226, 16.294], [4.515, 2.175, 19.525], [4.784, 1.355, 14.307], [6.149, 0.958, 16.104], [8.389, 1.856, 14.502], [1.324, 3.09, 16.327], [9.352, 4.627, 18.062], [6.266, 9.795, 17.792]]}, "structure_after_r2SCAN": {"cell_angstrom": [10.5, 10.5, 29.0], "elements": "O Si O O O O Si O O O Si O O O Si O O Si O Si O Si O O O Si O Si Si O Si Si O O O O Si O O O O O Si O O O O O Si Si Si Si O O O O O O O O Si O O Si Si Si O O Si O Si O O Hf O Hf Hf Hf Hf O Hf O Hf Hf O O Hf O Hf O Hf O Hf O O Hf O O O Hf O Hf O O O O O O O O O O Hf O O O O O O O O O O O Hf Hf Hf O Hf O O Hf O O O O Hf O Hf O Hf O O O O O O B O B B Dy O Dy B Dy O O O O O Dy O O", "tags": "01010000100110100100010101110100001000111101111011010101101111101001001111221122122112121211222211111221222112212122211112221221111212111222212111111111111111111111", "positions_angstrom": [[2.121, 7.28, 5.272], [6.271, 9.009, 9.972], [10.264, 1.556, 8.007], [6.81, 1.788, 11.853], [2.691, 8.242, 7.761], [8.355, 8.876, 6.826], [4.831, 10.38, 6.156], [0.05, 10.174, 6.046], [6.253, 3.87, 13.131], [6.27, 8.581, 8.394], [0.687, 0.964, 6.783], [2.114, 6.259, 12.219], [1.449, 2.444, 9.85], [10.127, 7.461, 5.643], [0.916, 6.883, 11.295], [0.096, 8.623, 8.059], [5.405, 4.219, 6.422], [4.911, 4.889, 10.074], [1.073, 3.748, 7.612], [0.381, 2.865, 8.766], [3.674, 9.359, 5.577], [9.84, 4.305, 11.061], [3.021, 3.514, 5.749], [6.86, 7.838, 11.017], [0.8, 4.905, 5.288], [6.934, 3.44, 11.755], [6.316, 7.128, 13.622], [1.282, 9.814, 14.812], [0.868, 6.426, 5.856], [6.197, 3.986, 10.45], [1.425, 3.586, 6.036], [3.498, 0.993, 8.378], [4.831, 1.484, 5.681], [4.603, 10.494, 7.748], [7.408, 10.229, 10.218], [6.742, 6.724, 6.664], [9.913, 8.779, 6.596], [4.023, 2.496, 7.98], [3.512, 1.131, 10.017], [2.651, 2.276, 12.17], [8.576, 8.204, 13.08], [8.455, 3.961, 11.78], [6.857, 8.356, 6.908], [3.621, 3.892, 10.223], [10.198, 5.868, 10.949], [9.752, 3.676, 9.572], [4.577, 6.078, 11.096], [1.055, 6.288, 7.474], [2.857, 2.533, 10.578], [3.785, 6.597, 12.404], [1.317, 7.613, 8.364], [7.024, 8.138, 12.621], [0.813, 2.128, 5.633], [0.799, 5.248, 16.235], [2.126, 0.716, 7.526], [2.21, 10.157, 13.585], [0.398, 1.864, 13.737], [6.137, 9.443, 5.912], [10.13, 10.062, 14.505], [1.569, 7.37, 9.916], [7.527, 0.317, 11.71], [9.044, 0.504, 12.255], [0.534, 3.725, 11.955], [5.452, 5.758, 7.035], [9.563, 0.911, 13.751], [3.242, 7.932, 6.244], [4.287, 6.706, 6.428], [4.866, 9.504, 10.491], [4.372, 2.923, 6.437], [5.309, 5.519, 8.642], [1.407, 2.941, 13.047], [6.622, 9.803, 12.7], [1.291, 8.34, 15.463], [5.725, 5.797, 15.088], [2.441, 3.35, 21.569], [4.191, 4.764, 22.055], [6.019, 3.245, 19.499], [9.403, 3.071, 19.367], [4.19, 10.011, 22.068], [5.945, 5.876, 21.774], [7.699, 5.785, 18.151], [9.44, 3.346, 21.573], [0.69, 4.762, 22.055], [3.928, 5.741, 18.247], [4.025, 4.579, 19.96], [2.44, 0.624, 21.772], [9.203, 8.634, 19.412], [4.19, 8.638, 23.54], [0.552, 0.489, 18.218], [7.687, 3.389, 23.527], [2.666, 8.644, 19.452], [0.203, 8.086, 12.084], [9.442, 2.096, 23.157], [2.44, 8.598, 21.585], [4.187, 3.392, 23.526], [0.692, 10.01, 22.068], [10.164, 2.172, 17.518], [2.075, 6.861, 18.666], [0.665, 9.489, 19.861], [0.578, 5.602, 18.166], [1.456, 0.462, 16.031], [7.693, 4.762, 22.058], [0.69, 6.196, 23.586], [7.722, 9.852, 19.977], [4.191, 0.953, 23.585], [5.938, 3.352, 21.571], [5.938, 8.599, 21.585], [0.596, 4.516, 19.886], [5.855, 4.867, 18.177], [0.691, 0.952, 23.586], [0.694, 3.39, 23.525], [7.441, 7.43, 19.267], [2.441, 7.343, 23.164], [4.207, 9.827, 19.994], [7.696, 6.196, 23.588], [9.44, 0.619, 21.777], [5.943, 0.624, 21.774], [7.738, 4.604, 19.971], [1.91, 3.848, 14.251], [4.47, 7.5, 19.046], [0.725, 1.814, 19.764], [9.442, 5.874, 21.77], [9.439, 8.596, 21.583], [4.191, 6.197, 23.584], [5.954, 8.903, 19.41], [7.689, 10.01, 22.07], [5.941, 2.1, 23.155], [4.021, 5.756, 13.763], [2.613, 2.902, 19.49], [7.636, 2.173, 19.17], [9.587, 9.684, 17.749], [2.442, 2.1, 23.154], [2.389, 4.237, 17.92], [2.44, 5.876, 21.77], [4.175, 6.17, 16.294], [2.429, 1.684, 17.643], [6.524, 2.417, 14.535], [7.691, 0.951, 23.59], [9.442, 7.342, 23.164], [0.691, 8.637, 23.54], [5.943, 7.345, 23.166], [9.65, 7.084, 18.047], [7.686, 8.636, 23.541], [7.365, 6.479, 16.256], [2.356, 9.857, 17.897], [10.193, 6.842, 14.076], [7.614, 9.473, 15.678], [2.691, 0.417, 16.945], [3.872, 8.148, 12.69], [4.823, 0.723, 15.486], [9.829, 7.664, 13.075], [1.901, 6.282, 14.725], [6.126, 3.895, 15.662], [9.198, 8.093, 15.881], [6.726, 10.046, 16.462], [4.022, 10.207, 12.376], [3.866, 0.196, 16.229], [4.404, 2.113, 19.402], [4.769, 1.252, 14.216], [6.14, 0.809, 15.992], [8.401, 1.774, 14.454], [1.234, 3.028, 16.225], [9.268, 4.536, 17.942], [6.192, 9.568, 17.599]]}, "notes_on_the_results": {"known_limit": "Where our DFT code holds a lanthanide's 4f shell in the core, it uses pslibrary's PAW files with an added f projector. That projector was set by agreement with VASP, so a repeat in VASP isn't wholly independent. "}, "run_times": ["melt and quench of 2 cells with the learned potential PET-MAD, 64 runs (164 atoms): 2,063 to 5,415 s each on 4 vCPUs (AMD EPYC, Intel Xeon).", "r²SCAN relaxation in our DFT code, 128 runs (164 atoms): 121 to 945 s each on 16 vCPUs (AMD EPYC, Intel Xeon).", "HSE06 single point in our DFT code, 4 runs (164 atoms): 488 to 1,310 s each on 16 vCPUs (AMD EPYC, Intel Xeon)."]}